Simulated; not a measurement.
{"formula": "Ca3Ag2Zn2Sb4", "space_group": "P-3m1", "property": "band gap", "method": {"name": "HSE06, without phonons or spin–orbit coupling, but for the values that name the coupling", "program": "dft", "known_error": "In our tests HSE06 closed several narrow gaps, of up to 0.3 eV, and an optical one of 0.75 eV. A zero can also be false where the real crystal has a lower symmetry."}, "structure": {"cell": {"a": 4.604, "c": 15.233}, "sites": [["Ca", "1a", 0, 0, 0], ["Ca", "2c", 0, 0, 0.2659], ["Ag", "2d", "1/3", "2/3", 0.144], ["Zn", "2d", "1/3", "2/3", 0.5674], ["Sb", "2d", "1/3", "2/3", 0.3866], ["Sb", "2d", "1/3", "2/3", 0.8711]], "relaxed_in": "r²SCAN+rVV10", "starting_structure": "a calculated one, made by putting other elements into a structure from the Materials Project or the Crystallography Open Database and relaxing it with the learned potential PET-OMat"}, "values": {"band_gap_eV": 0.0, "band_gap_with_spin_orbit_eV": 0.0}, "ground_state": {"method": "r²SCAN+rVV10", "program": "dft", "energy_above_hull_meV_per_atom": 29, "band_gap_eV": 0.0, "band_gap_with_spin_orbit_eV": 0.0, "magnetic_order": "none"}, "notes_on_the_results": {"notes": ["The valence and conduction bands overlap, by at least 0.11 eV.", "When HSE06 is made self-consistent with spin–orbit coupling, any gap is still under 0.05 eV."]}, "run_times": {"this_property": ["HSE06 single point with band energies (11 atoms, 72 k-points, bands at 1 k-point): 34 s on 16 vCPUs (AMD EPYC).", "HSE06+SOC single point with band energies (11 atoms, 72 k-points, bands at 1 k-point): 2.6 min on 32 vCPUs (AMD EPYC).", "Together these used 92 vCPU-minutes."]}}